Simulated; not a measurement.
{"formula": "Na3EuBr6", "space_group": "R3", "property": "magnetic ground state among collinear orders", "method": {"name": "r²SCAN+rVV10", "program": "dft", "known_error": "On compounds whose moments are Eu's in our tests, it told rightly whether a magnet has a net moment or is an antiferromagnet in 40 of 65, gave a net moment to 25 of the 51 antiferromagnets, and gave moments to all 6 that have no magnetic order. Its competing phases and elements may have used any of our builds. Put on one zero, their energies agreed within 0.13 meV per atom in nine of ten, but about one magnetic run in fifty ended in another state."}, "notes": ["The moments are spins alone, and a site's is that within a sphere whose radius is about 0.4 of its atom's shortest bond.", "A label such as Br1 counts that element's sites, in the structure's order.", "r²SCAN puts Eu's filled 4f levels too high, which narrows the gap of a compound of divalent Eu or closes it, and its volume can be 5% too small. It also binds trivalent Eu too weakly, by about 0.6 eV for each Eu atom beyond its usual error, in our test against measurement.", "Beside the open 4f shell of trivalent Ce, Eu or Yb, the gap in r²SCAN+rVV10 usually opens at the 4f levels, and was 4 to 8 times too narrow in our tests on five oxides."], "caution": "Some of these results are doubtful; see the notes after them.", "structure": {"cell": {"a": 7.282, "c": 19.964}, "sites": [["Na", "3a", 0, 0, 0], ["Na", "3a", 0, 0, 0.1934], ["Na", "3a", 0, 0, 0.494], ["Eu", "3a", 0, 0, 0.687], ["Br", "9b", 0.002, 0.6947, 0.5959], ["Br", "9b", 0.0275, 0.3449, 0.7627]], "relaxed_in": "r²SCAN+rVV10", "starting_structure": "a guess, made by putting other elements into another crystal's structure, and relaxing or resizing it with learned potentials"}, "values": {"magnetic_order": "ferromagnetic", "kind_of_order_is_decided_in_this_method": false, "net_moment_μB_per_formula_unit": 6.0, "magnetisation_T": 0.23, "site_moments_μB": {"Eu": 6.26, "Br1": -0.05, "Br2": -0.05}, "list_of_orders_from_another_structure_or_filling": [{"order": "spins opposed in all of the Eu–Eu pairs at 7.19 Å, none at 7.32 Å and none at 7.82 Å", "energy_meV_per_magnetic_atom": -0.2}, {"order": "parallel spins", "energy_meV_per_magnetic_atom": 0}, {"order": "spins opposed in all of the Eu–Eu pairs at 7.19 Å, all at 7.32 Å and all at 7.82 Å", "energy_meV_per_magnetic_atom": 0.1}, {"order": "spins opposed in none of the Eu–Eu pairs at 7.19 Å, none at 7.32 Å and all at 7.82 Å", "energy_meV_per_magnetic_atom": 1.2}]}, "ground_state": {"method": "r²SCAN+rVV10", "program": "dft", "energy_above_hull_meV_per_atom": 49}, "notes_on_the_results": {"notes": ["By their coarse meshes of k-points, the list's energies can be several meV off.", "The runs in the list of orders had another structure, spin state or filling of the orbitals than the ground state, so their energies don't measure the coupling of its spins.", "Its Eu has a moment of about 6 μB, which marks it as trivalent, or nearly so. The real trivalent ion has no moment in its ground state, since its orbital moment, which is left out here, cancels its spin. r²SCAN+rVV10 also puts its one empty majority-spin 4f level at or just above the Fermi level, which closes any real gap or makes it far too narrow.", "The magnetic order is undecided, since the lowest states are too close to rank with confidence. One of them has opposed spins and no net moment, and the values are for another. The spins lie 7.2 Å or more apart and hardly couple, so they would be paramagnetic at all but the lowest temperatures.", "No state is clearly lower than this one, of those found from 11 collinear starts. The list's distances and energies, per Eu, are from rougher runs with fewer k-points, on one structure close to the final one. With the two compared states relaxed and with the full k-points, the best other state lies 0.2 meV per Eu lower. That is so slight that parallel spins are shown by convention. The list leaves out further states, from +1.3 up.", "Parallel spins gain 109 meV per Eu on leaving the crystal's symmetry, under which the electrons share a degenerate level's orbitals equally. That comes from filling some of those orbitals rather than others, together with the distortion, and mostly from the filling if the atoms hardly move.", "A distortion to a lower symmetry strains the crystal by up to 1.5% and shifts atoms by up to 0.05 Å, which is averaged out in the structure that is given."]}}